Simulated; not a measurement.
{"material": "amorphous Al₀.₉Ba₀.₁O₁.₀₅N₀.₂₆ on GaN", "family": "amorphous insulators on GaN and silicon carbide", "design": {"channel": "GaN", "host": "Al", "guest": "Ba", "share": 0.1, "nitrogen": 0.2}, "what": "band alignment of amorphous Al₀.₉Ba₀.₁O₁.₀₅N₀.₂₆ on GaN(0001)", "method": "The line-up is the mean of 10 stacks in r²SCAN, and the insulator's edges are the median of 6 vibrating cells in dielectric-dependent PBE0. All were quenched with the learned potential PET-MAD. The channel's edges are HSE06's, with spin–orbit coupling. The code is our DFT code, but for the channel's lattice and spin–orbit shift and the permittivity, which are VASP's. The interfaces are abrupt, with no interlayer. A stack has a gap if r²SCAN gives it over 0.3 eV at its one k-point. The others are averaged in, and the barriers are unsound if they are the majority. VASP is version 6.6.1, in our patched build r9 for the channel, and our patched build r10 for the permittivity. Stacks and cells of the glass are tested by their structures, with limits of our own, and those that fail are left out of the means. A stack fails if no chain of bonds leads through its insulator, if it holds a molecule of N₂, or if it partly crystallised. A cell of the glass fails for either of the last two reasons, and also counts as partly crystallised if neighbouring cations' bond-order vectors q₆ overlap by over 0.5 on average. One with a bond between two anions is also run in r²SCAN on 2×2×2 k-points, and fails unless it has a gap of at least 0.5 eV there. Any that fail several tests are counted under only one. The method's own check against measurements was made without these tests. PET-MAD gives forces in two ways, as the gradient of its energy and by a quicker direct prediction, which needn't agree with it. The glass alone was quenched with the gradient. The stacks, and the glasses in the method's own check against measurements, were quenched with the direct forces. On average, the middles of the stacks' films are 99% as dense as the glass. The optical permittivity is from r²SCAN in VASP.", "check_against_measurements": {"summary": "Barriers for holes were compared with 18 photoemission values from three groups, mostly of simple oxides on GaN. A change of insulator within one group's values was 0.63 eV off, against 1.03 eV for predicting no change, but among the metal oxides alone it was hardly better than predicting no change. Barriers for electrons failed the same check (1.6 eV off, no better than no change), and oxynitrides, the interface's own dipole and the other properties are unchecked.", "properties": {"barrier for holes": {"bar": "missed, with an error in a change of 0.63 eV, where 0.5 was allowed and predicting no change gives 1.03", "least_change_taken_as_resolved": "0.65 eV"}}, "failed": {"barrier for electrons": "an error in a change of 1.63 eV, against a bar of 0.50 and 1.60 for predicting no change"}}, "known_limit": "Against 12 measured cases on GaN and SiC, ten of this method's conduction edges were within about 0.8 eV, as often high as low. MgO's was about 3 eV too low, and that of an oxide of Al and Ti 1.5 eV too high. So a change in the barrier for electrons between insulators was no better than predicting none.", "caveats": ["By our own rule, a cell is partly crystallised if its cations' strongest Bragg peak is over half a perfect crystal's. Glassy ones have 0.15 to 0.4 of it, and some lie between.", "The hybrid's gaps of these glasses can miss those of real films by about 2 eV either way. Silica's is 9.9 eV against a measured 8.9 (Afanas'ev and Stesmans, 2000), and MgO's barriers on GaN are 2.3 eV for holes and 0.1 for electrons, against a measured 1.2 and 2.8 (Supardan and colleagues, 2019)."], "against_photoemission": "This very pair wasn't compared. In the check's Al₂O₃ on GaN, the insulator's conduction edge over the channel's valence edge is 0.13 eV above the median of 3 series of measurements (whose values span 0.8 eV), and the barrier for holes is within 0.1 eV of the median of 2 series of measurements (whose values span 0.8 eV). Nitrogen moves the valence edge, and this design may miss by another amount.", "percent_of_stacks_with_a_gap": 80.0, "channel_gap_ev": 3.154, "values": {"electron_barrier_ev": 2.31, "hole_barrier_ev": 0.025, "insulator_gap_ev": 5.489, "density_g_cm3": 3.263, "optical_permittivity": 3.023}, "standard_errors_of_sampling": {"electron_barrier_ev": 0.115, "hole_barrier_ev": 0.155, "insulator_gap_ev": 0.155, "density_g_cm3": 0.042, "optical_permittivity": 0.036}, "tests_of_the_structures": {"stacks": {"calculated": 10, "passed": 10}, "cells_of_the_glass": {"calculated": 6, "passed": 6}}, "definitions": "The barrier for holes is the channel's valence edge less the insulator's, and that for electrons is the insulator's conduction edge less the channel's. By our own rule, the glass's valence edge passes over one filled level for every 20 anions, which in oxides usually puts it 0.2 to 0.7 eV under the highest, and with nitrogen can put it further. Its conduction edge passes over up to as many empty levels that are spread over fewer than ten atoms.", "run_times": ["r²SCAN and HSE06 on the channel's crystal in our DFT code (4 atoms): 11 s on 16 vCPUs (Intel Xeon).", "melt and quench of the insulator on the channel with PET-MAD, 10 runs (308 atoms): 879 to 1,975 s each on 16 vCPUs (AMD EPYC, Intel Xeon).", "r²SCAN relaxation of the stack in our DFT code, 10 runs (398 atoms): 389 to 859 s each on 16 vCPUs (AMD EPYC, Intel Xeon).", "melt, quench and vibrations of the glass with PET-MAD, on its energy's gradient, 6 runs (123 atoms): 2,345 to 4,300 s each on 4 vCPUs (AMD EPYC, Intel Xeon).", "r²SCAN relaxation of the glass in our DFT code, 6 runs (123 atoms): 107 to 914 s each on 16 vCPUs (AMD EPYC, Intel Xeon).", "levels of the glass in our DFT code, once with HSE06 and twice with dielectric-dependent PBE0, 6 runs (123 atoms): 154 to 340 s each on 16 vCPUs (AMD EPYC, Intel Xeon)."]}